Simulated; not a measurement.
{"film": "amorphous In–Ga–Zn oxide (In:Ga:Zn = 3:1:2)", "defect": "an oxygen vacancy", "method": "Plane-wave PAW DFT in VASP 6.6.1, with the potentials In_d, Ga_d_GW, Zn, O and H, at 450 eV, in a periodic amorphous cell of about 72 metal atoms, made self-consistent at the one k-point (¼, ¼, ¼). Each run begins with a rough one in PBEsol, which in a charged cell gives a BRMIX warning, as it starts from neutral atoms. Every run is a single point at a structure that r²SCAN relaxed in our DFT code, in a cell that a learned potential had quenched. A defect's structure is a minimum from a search about one site. It needn't be the lowest there, nor its charge the stable one. The cell has one defect for about 100 O, and a uniform background cancels any charge. Its O are matched to the perfect film's by the least movement, which also names any vacant site, and a distance from the defect is from the nearest of that site and its H. The O K edge is the absorption of X-rays by one O's 1s electron, in the dipole approximation, as the mean of three polarisations. The cell is made self-consistent, without spin, with a whole 1s electron or half of one taken from that O and from the cell, in the meta-GGA r²SCAN or LAK. With that density held, the empty levels are found at four special k-points. A line's energy is its level, plus the cost in total energy of the whole hole in the same functional, plus one constant for each method, which puts crystalline ZnO's highest peak at 537.6 eV, the median of seven published spectra, which span 1.1 eV. Lines are Gaussians, 1 eV wide at half height, and there are no vibrations or excitations of a second electron. Everything is for 528 to 548 eV. The edge is where the cross-section first reaches 0.25 Mb, the mean energy is weighted by it, and a peak is a maximum that stands out by 3% of the highest. An initial-state shift is the depth of r²SCAN's 1s level with no hole, less the mean in the perfect cell. For that, the levels of the half of the atoms that lie furthest from the defect are aligned with the perfect cell's. The O is the hydroxyl's, or at a vacancy the one within 4 Å whose level the vacancy changes most, up or down. It's compared with the O at the same site of the perfect film. A film's spectrum would be the mean over all its O. In, Ga and Zn count as bonded to O within 2.65, 2.35 and 2.5 Å, and to H within 2.45, 2.2 and 2.25, and H to O within 1.3.", "film's_making": "The film is modelled by 7 cubic, periodic and stoichiometric cells of 168 atoms, with no surface and no hydrogen of their own. A learned potential cooled each from a melt, at 10 K/ps from 1,900 to 700 K, at no pressure. 1 more of this film's cells was dropped for beginning to crystallise. r²SCAN relaxed the cells to zero pressure, though a cube keeps a shear stress of about 1 GPa, and aged them: it put a vacancy (neutral, and +2) or a proton at each O, or a hydride beside each metal atom, relaxed, undid that and relaxed again, and kept any form that was over 0.04 eV lower with no O–O or metal–metal bond. A wider search can still find lower ones. A sputtered or ALD film isn't made so, and its structure may differ.", "known_errors": "At three sites in r²SCAN with a whole hole, a 3×3×3 mesh in place of the four k-points changed the cross-section by 1% on average, and moved the edge and peaks by at most 0.1 eV, though a faint peak can come or go. No larger cell was tried, and no second code has repeated a spectrum.", "lab_check": "Six measured peaks of crystalline β-Ga₂O₃, In₂O₃ and Mg(OH)₂ were compared with our nearest ones. On the scale that we had fixed beforehand, from the highest peaks of ZnO and MgO, r²SCAN's with a whole hole were 1.0 eV off on average, or 30% of the peaks' spacing, which misses our bar of 15%. That matched different peaks of MgO, so after seeing the spectra we set the scale here on ZnO alone. On it the miss is 0.5 eV (15%) with a whole hole in either functional, which is no fresh test. Half a hole does as well on the oxides, but gives no separate first peak in the hydroxide. The heights weren't checked, and we found no measured spectrum of a film like these or of a defect.", "series": "O K edges: oxygen vacancies in amorphous In–Ga–Zn oxide (In:Ga:Zn = 3:1:2)", "cell": {"name": "cell 2, site 140", "atoms_with_no_defect": "In36 Ga12 Zn24 O96", "side_Å": 12.87, "film's_density_g/cm³": 6.19}, "charge": "0", "metals_about_the_vacant_site_in_the_perfect_film": "InGa2Zn", "atoms_within_4_Å_of_the_defect_or_described_below,_by_their_numbers_in_this_cell,_xyz_in_Å": "the vacant site: 0.00 0.00 0.00; In 0: -0.99 -1.38 0.07; Ga 47: -0.33 1.78 -0.90; Zn 64: 0.22 0.09 2.05; O 78: 1.52 1.16 -0.81; Ga 36: 1.67 -0.63 -1.30; O 164: -2.06 1.36 -0.44; O 132: 0.42 -0.86 -2.64; O 87: 1.94 -2.07 -0.27; O 148: -1.40 -1.14 2.41; O 154: 0.12 3.12 0.32; O 126: 0.98 1.66 2.83; O 130: -1.73 1.52 2.58; O 121: 1.37 -1.39 2.89; O 106: -0.41 -3.39 0.78; O 150: -0.33 2.26 -2.67; O 77: -2.91 -2.11 -0.20; In 35: 1.57 -3.05 1.50; Zn 70: 0.22 0.73 -3.73; In 14: 2.16 3.23 -0.12; O 153: 3.76 -0.29 1.15", "about_this_form": ["In r²SCAN this form's highest filled level lies over the conduction edge or within 0.3 eV of it, so in a larger cell the band may take its electrons."], "O": "atom 78", "is": "the most changed O within 4 Å", "neighbours_(and_how_many_O_each_metal_has)": "Ga at 1.86 Å (4 O), Ga at 1.96 Å (4 O), In at 2.27 Å (5 O), In at 2.57 Å (6 O)", "from_the_defect_Å": 2.08, "in_the_perfect_film": "Ga at 1.83 Å (5 O), In at 2.08 Å (5 O), In at 2.11 Å (6 O)", "moved_from_there_Å": 0.53, "initial-state_shift_in_r²SCAN_eV": 0.38, "of_which_the_change_from_the_perfect_film_eV": 0.7, "absorption_in_the_perfect_film": {"cross-section_in_Mb_at_every_0.5_eV_from_528_eV": {"r²SCAN, whole hole": "0.00 0.00 0.00 0.00 0.00 0.01 0.03 0.08 0.18 0.35 0.62 0.94 1.16 1.03 0.75 0.68 0.74 0.74 0.65 0.62 0.63 0.63 0.59 0.53 0.56 0.63 0.63 0.55 0.48 0.43 0.37 0.34 0.36 0.43 0.46 0.45 0.45 0.44 0.42 0.42 0.42", "r²SCAN, half a hole": "0.00 0.00 0.00 0.00 0.01 0.03 0.06 0.11 0.21 0.38 0.59 0.80 0.98 0.95 0.85 0.84 0.92 0.92 0.83 0.78 0.78 0.75 0.66 0.63 0.69 0.77 0.76 0.68 0.60 0.52 0.45 0.42 0.46 0.52 0.52 0.52 0.52 0.51 0.50 0.51 0.48", "LAK, whole hole": "0.00 0.00 0.00 0.00 0.00 0.01 0.03 0.08 0.18 0.34 0.59 0.90 1.12 1.00 0.74 0.70 0.74 0.72 0.61 0.59 0.61 0.62 0.57 0.51 0.52 0.59 0.61 0.55 0.48 0.42 0.37 0.33 0.35 0.42 0.46 0.44 0.44 0.43 0.42 0.41 0.41"}, "peaks_in_eV_(and_Mb)": {"r²SCAN, whole hole": "534.1 (1.17), 536.3 (0.76), 540.7 (0.64), 545.0 (0.46)", "r²SCAN, half a hole": "534.1 (1.00), 536.2 (0.94), 540.7 (0.78), 545.8 (0.52)", "LAK, whole hole": "534.1 (1.13), 536.1 (0.75), 540.9 (0.61), 545.0 (0.46)"}, "edge_eV": {"r²SCAN, whole hole": 532.25, "r²SCAN, half a hole": 532.14, "LAK, whole hole": 532.26}, "mean_energy_eV": {"r²SCAN, whole hole": 538.96, "r²SCAN, half a hole": 539.21, "LAK, whole hole": 538.97}}, "absorption_with_the_defect": {"cross-section_in_Mb_at_every_0.5_eV_from_528_eV": {"r²SCAN, whole hole": "0.00 0.00 0.00 0.00 0.00 0.02 0.06 0.12 0.23 0.48 0.90 1.13 1.08 0.94 0.74 0.60 0.61 0.70 0.79 0.80 0.69 0.61 0.59 0.53 0.50 0.53 0.57 0.55 0.49 0.45 0.36 0.29 0.29 0.33 0.37 0.38 0.40 0.42 0.41 0.39 0.40", "r²SCAN, half a hole": "0.00 0.00 0.00 0.00 0.02 0.06 0.09 0.16 0.30 0.53 0.85 1.10 1.11 0.97 0.80 0.73 0.79 0.91 0.95 0.87 0.78 0.77 0.72 0.66 0.66 0.72 0.72 0.66 0.62 0.54 0.41 0.35 0.38 0.42 0.43 0.44 0.46 0.46 0.45 0.45 0.48", "LAK, whole hole": "0.00 0.00 0.00 0.00 0.00 0.02 0.07 0.13 0.24 0.49 0.88 1.08 1.04 0.89 0.70 0.59 0.62 0.70 0.76 0.75 0.65 0.58 0.57 0.51 0.48 0.51 0.56 0.54 0.47 0.43 0.36 0.29 0.29 0.33 0.36 0.38 0.40 0.41 0.39 0.38 0.40"}, "peaks_in_eV_(and_Mb)": {"r²SCAN, whole hole": "533.6 (1.13), 537.3 (0.81), 541.1 (0.58)", "r²SCAN, half a hole": "533.7 (1.13), 536.9 (0.95), 540.7 (0.74)", "LAK, whole hole": "533.6 (1.09), 537.2 (0.77), 541.1 (0.56)"}, "edge_eV": {"r²SCAN, whole hole": 532.07, "r²SCAN, half a hole": 531.86, "LAK, whole hole": 532.02}, "mean_energy_eV": {"r²SCAN, whole hole": 538.59, "r²SCAN, half a hole": 538.73, "LAK, whole hole": 538.58}}, "change_from_the_perfect_film_eV": {"edge": {"r²SCAN, whole hole": -0.18, "r²SCAN, half a hole": -0.29, "LAK, whole hole": -0.24}, "mean energy": {"r²SCAN, whole hole": -0.37, "r²SCAN, half a hole": -0.48, "LAK, whole hole": -0.39}}, "run_times": ["r²SCAN ground state, with core levels and field gradients, in VASP, 2 runs (167 to 168 atoms): 549 to 661 s each on 16 vCPUs (AMD EPYC, Intel Xeon).", "r²SCAN single point with a core hole, and its absorption at that density, in VASP, 2 runs (167 to 168 atoms): 1,418 to 3,193 s each on 16 vCPUs (Intel Xeon).", "r²SCAN single point with half a core hole, and its absorption at that density, in VASP, 2 runs (167 to 168 atoms): 1,607 to 3,409 s each on 16 vCPUs (AMD EPYC, Intel Xeon).", "LAK single point with a core hole, and its absorption at that density, in VASP, 2 runs (167 to 168 atoms): 1,984 to 2,598 s each on 16 vCPUs (AMD EPYC).", "LAK ground state, with core levels and field gradients, in VASP, 2 runs (167 to 168 atoms): 531 to 624 s each on 16 vCPUs (AMD EPYC, Intel Xeon)."]}